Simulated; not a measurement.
{"title": "A matched pair for the selective deposition of Mo: Mo(CO)₆, with EtOH as the inhibitor, on TiN(100) and on Al₂O₃", "precursor": "Mo(CO)₆ [hexacarbonylmolybdenum]", "inhibitor": "EtOH [ethanol]", "co-reactant": "H₂ [hydrogen]", "series": ["Selective deposition: each precursor, after EtOH [ethanol], on two surfaces. The first is bare TiN(100), and the second is amorphous Al₂O₃ with 7.2 OH per nm²", "Selective deposition: Mo(CO)₆ [hexacarbonylmolybdenum], after each inhibitor, on two surfaces. The first is bare TiN(100), and the second is amorphous Al₂O₃ with 7.2 OH per nm²"], "method": "Plane-wave PAW DFT, on periodic slabs. Learned potentials quenched any glass and proposed the poses and paths, and r²SCAN+rVV10 refined the lowest, so it gives the structures, bond lengths and charges. The other functionals' energies are single points on those structures, with hybrids only where the slab has a gap. A lower pose or path may exist, and only a few sorts of first reaction were searched. On a layer those were up to three sorts at what is left of the surface, and one attack on the inhibitor.", "known_errors": "Such calculations failed our test of whether they predict a measured selectivity. A kinetic rule, which we fixed beforehand, turned their energies into a call of growth on one surface, on the other, or with no selectivity. It was right for 22 of 50 published cases (44%), where always saying “no selectivity” is right for 25. Of the 25 selective cases it got 6 and had 3 backwards, and it called 9 of the other 25 selective. Where all the functionals agreed it was right for 19 of 38. On 24 further cases it got 11, as does that same guess. This tests the slabs, the energies and that rule together, and says nothing of any one energy's accuracy. The simpler comparisons of rates that are given here weren't tested themselves, and neither they nor the methods' agreement should be read as a forecast of whether or where a film grows. Each surface is one small, ideal patch, which is taken to stay as it is. A rate is that of the most reactive site that was found, however scarce, so a face with few such sites can seem as reactive as one with many. Steps, grain boundaries, dirt, later reactions, the precursor's decomposition in the gas and the growth of nuclei are left out, so a ratio of first steps' rates isn't a film's selectivity. This method's transition states missed our check against measurements: r²SCAN+rVV10 put 18 of 19, mostly of small molecules on silicon and metals, lower against the gas than experiments do, and was off by 0.38 eV on average (76% of their mean size, or 3.7 decades in a rate at 250 °C), and rev-vdW-DF2 by 0.30 eV (59%). A second check judged r²SCAN+rVV10's mean errors by pass marks that we fixed beforehand. Its measurements are mostly of small molecules, and its desorptions mostly of weakly bound ones, near 200 K. The 55 free-energy barriers to desorption from metals were 22% off, mostly too high, which passes, but is no better than guessing one value for all (rev-vdW-DF2 was 30% off, mostly too low, and misses). Without Au and Ag r²SCAN+rVV10's error is 32%, which would miss. The 31 on bare oxides and graphite were 18% off, which passes (rev-vdW-DF2 was 29% off, and misses). The 20 prefactors of desorption were 1.5 decades off, mostly too high, which only just passes, but is no better than guessing one value for all. The 16 free-energy barriers to a first reaction on metals were 26% off, mostly too low, which misses (rev-vdW-DF2 was 26% off, mostly too low, and misses). The 14 free-energy barriers to a layer's decomposition on metals were 51% off, mostly too high, which misses, and is no better than guessing one value for all (rev-vdW-DF2 was 50% off, and misses). The worst was four times too high, in a perfect layer that left its fragments no free site, and 3 more layers gave no value. The 10 chances that a precursor reacts at a collision were 4.2 decades off, too high in 8, which misses, and is no better than guessing one value for all (rev-vdW-DF2 was 4.0 decades off, too high in 8, and misses). About half of those references are our estimates from the dose that saturates a face, whereas the calculation is for its best site. The 12 chances that H₂ or CH₄ reacts at a collision with a metal were 1.6 decades off, too high in 12, which passes (rev-vdW-DF2 was 1.0 decades off, too high in 10, and passes). The 43 full layers' densities were 27% off, which misses. On metals the outcome was right for 42 of 43 molecules that react on heating, and 18 of 27 that leave whole, which misses. Another 5 of its slowest cases hadn't ended. No rate was checked for a precursor of Mo, Ru or Hf, on a native oxide, or for any precursor on a layer. The Al₂O₃ slab isn't in its lowest form. The values here count from the slab as it was prepared, unless they say otherwise.", "definitions": "Energies are electronic ones, in eV, with no zero-point term. A binding energy, a top and a reaction energy count from the surface and the molecule apart, and are negative where they lie lower. A reaction's top is its highest saddle, or what stands in for one, and its products may lie higher still. Its barrier is that top above the whole molecule's bound state, as it's given. No barrier was searched between that state and the gas or a path's start, so the desorption barrier is taken as the binding's size. A reaction's values are those of the site where its path was followed, and its product may lie lower at another. A table of the fastest reaction's rates takes each method's own fastest at each temperature. But on a layer each reaction's way in from the gas was followed too, and gives the top where it's the harder step. A layer's loss counts from the intact layer, with any co-reactant apart. It's that of one of the better-held molecules, so a weaker one may go sooner, and the last ones later. A method that has no value for it is given r²SCAN+rVV10's in the fates. Those and the uptakes are a freshly dosed layer's, before any co-reactant. A star marks what is bound to the surface, and ·H a molecule or ligand that has taken up a hydrogen.", "rates": {"about": "Rates are by transition-state theory, from each named method's energies on r²SCAN+rVV10's structures, with a value for each temperature. The spread is the range of the methods' logarithms. rev-vdW-DF2 and optB88-vdW are close kin, so their agreement shows little. Gases are ideal, with their translation, rigid rotation, symmetry number and spin. Calculated vibrations are r²SCAN+rVV10's harmonic ones, of the whole molecule and of the surface's light atoms that it engages. A small imaginary one counts as real, and any under 50 cm⁻¹ is raised to that. Estimated vibrations come from a rule of ours, which turns a gas's rigid motions into soft vibrations and is fitted to calculated ones, so their prefactors are only typical ones. On 919 calculated states, most of them outside that fit, it misses the free energy's thermal part by 12% on average (about 13-fold in a rate at 280 °C), and by far more with bulky ligands, so it's shifted to match a like calculated state where there is one. For a bulky precursor that is bonded or reacting on an insulator's layer, that shift instead comes from fits of ours to how tightly its structure is held, made on about 4,000 calculated states. With each face left out in turn, they miss those states' thermal part by 5% on average (about threefold in a rate at 250 °C). They're less sure in the most crowded states, and at a top that is no saddle. On a conductor's layer the same fits are used, and are less sure, since they were made on insulators. They're corrected there by half of their mean miss on the clean face, for that precursor or else for others. Every site is taken to cover 0.2 nm², to match the calculated one, to ignore its neighbours and to trap each molecule that strikes it while it's empty. Desorption follows from that by detailed balance. “At once” marks a constant over kT/h, about 10¹³ s⁻¹, where this theory fails and no spread is given. A reaction's rate is how fast an unreacted site is converted for good, if that were its only reaction. A product can fall back until its by-product leaves, or until a further step uses it up, which is assumed to take a second. Only the time that a site spends unreacted is counted, so a rate can exceed that step's. A layer's group that leaves as a molecule counts as lost only once it's in the gas. An H atom that splits off an arriving molecule on a metal is assumed not to return. The rate includes the wait for a molecule, so it can't exceed the collisions, and methods that all reach that limit may still differ on the barrier. Tunnelling, other conformers and a weakly bound molecule's free gliding are left out, so the spread isn't the whole error. These are single steps on an ideal face, and not rates of growth.", "celsius": [150, 250, 350], "pressures_Pa": {"precursor": 10, "inhibitor": 100, "co-reactant": 100}}, "surfaces": {"TiN(100)": {"is": "bare TiN(100)", "work_function_eV": {"r²SCAN+rVV10": 2.79}}, "Al₂O₃": {"is": "amorphous Al₂O₃ with 7.2 OH per nm²", "note": "This is one patch of 1.1 nm² of one glass, whose sites differ from each other and from other patches'.", "slab's_band_edges_from_the_vacuum_eV": {"r²SCAN+rVV10": {"highest_filled": -6.72, "lowest_empty": -2.14}, "HSE06-D3(BJ)": {"highest_filled": -7.6, "lowest_empty": -1.92}}}}, "precursor_on_the_clean_surfaces": {"TiN(100)": {"cell": "1.16 nm², 104 atoms before the gas, 3×3 k-points and 540 eV", "whole_molecule": {"held_by": "2 bonds between its C and the face's Ti and 4 bonds between its O and the face's Ti", "shortest_distances_Å": {"its C to the face's Ti": 2.12, "its O to the face's Ti": 2.11}, "its_most_stretched_bond": "Mo–C, by 9%", "bader_charge_of_the_bound_molecule_e": -1.31, "binding_energy_eV": {"r²SCAN+rVV10": -1.66, "rev-vdW-DF2": -1.1, "optB88-vdW": -1.33, "spread": "0.56 eV (34%)"}, "vibrations": "calculated", "desorption": {"log10_rate_constant_per_second": {"r²SCAN+rVV10": [0.3, 4.0, 6.5], "rev-vdW-DF2": [7.0, 9.4, 11.0], "optB88-vdW": [4.2, 7.2, 9.1], "spread": [6.7, 4.5]}}}, "fastest_reaction_by_r²SCAN+rVV10_at_250_C": {"equation": "Mo(CO)₆ → Mo(CO)₅* + CO* (one of its paths)", "doubts": ["Some of these results are doubtful; see the notes after them."], "sort": "scission of its Mo–CO bond", "bader_charge_of_the_gas's_atoms_at_its_end_e": -1.59, "reaction_energy_eV": {"r²SCAN+rVV10": -2.49, "rev-vdW-DF2": -1.81, "optB88-vdW": -2.11, "spread": "0.68 eV (27%)"}, "vibrations": "calculated", "log10_prefactor_per_second_at_250_C": 13.7, "notes_on_the_results": {"doubts": ["Its saddle is DFT's version of a proposed path's top, and wasn't joined to the reactants and the product, so a higher one may lie on the way.", "Its reaction energy is that of a lower form of the product, to which no way was calculated."]}}, "other_reactions": [{"equation": "Mo(CO)₆ → MoC₆O₆*, with new covalent bonds", "no_result": "DFT followed it, but its top, its product or its rate was unsound, so its values are left out. As calculated it wasn't clearly faster than those that are given, though it might be."}, {"equation": "Mo(CO)₆ → Mo(CO)₅* + CO* (one of its paths)", "doubts": ["Some of these results are doubtful; see the notes after them."], "r²SCAN+rVV10": {"reaction_energy_eV": -2.49}, "notes_on_the_results": {"doubts": ["Its saddle is very loose, or another motion's.", "Its reaction energy is that of a lower form of the product, to which no way was calculated."]}}]}, "Al₂O₃": "It isn't given here."}, "inhibitor_on_the_clean_surfaces": {"TiN(100)": {"cell": "1.16 nm², 104 atoms before the gas, 3×3 k-points and 540 eV", "whole_molecule": {"held_by": "1 bond between its O and the face's Ti and 1 hydrogen bond between its H and the face's N", "shortest_distances_Å": {"its O to the face's Ti": 2.28, "its H to the face's N": 2.18}, "bader_charge_of_the_bound_molecule_e": -0.03, "binding_energy_eV": {"r²SCAN+rVV10": -0.9, "rev-vdW-DF2": -0.77, "optB88-vdW": -0.86, "spread": "0.13 eV (14%)"}, "vibrations": "calculated", "desorption": {"log10_prefactor_per_second_at_250_C": 16.7, "log10_rate_constant_per_second": {"r²SCAN+rVV10": [7.2, 9.0, 10.2], "rev-vdW-DF2": [8.7, 10.2, 11.2], "optB88-vdW": [7.6, 9.4, 10.5], "spread": [1.5, 1.2, 1.0]}}}, "fastest_reaction_by_r²SCAN+rVV10_at_250_C": {"equation": "EtOH → OEt* + H*, by O–H scission, with the H going to the face's N", "doubts": ["Some of these results are doubtful; see the notes after them."], "sort": "scission of its O–H bond at the face's N", "lengths_at_its_top_Å": {"O–H, parting": 1.27, "H–N, forming": 1.26}, "bader_charge_of_the_gas's_atoms_at_its_end_e": -0.27, "reaction_energy_eV": {"r²SCAN+rVV10": -0.86, "rev-vdW-DF2": -0.66, "optB88-vdW": -0.77, "spread": "0.20 eV (23%)"}, "vibrations": "calculated", "log10_prefactor_per_second_at_250_C": 12.6, "notes_on_the_results": {"doubts": ["By r²SCAN+rVV10 at 250 °C its H could return within a second, so its rate holds only if that H is carried off."]}}, "other_reactions": [{"equation": "EtOH → C₂H₅O* + H*, by C–H scission, with the H going to the face's N", "r²SCAN+rVV10": {"reaction_energy_eV": 0.15}, "notes_on_the_results": {"doubts": ["At 250 °C its product mostly falls back."]}}, {"equation": "EtOH → C₂H₅O* + H*, by C–H scission, on the face's metal atoms", "r²SCAN+rVV10": {"reaction_energy_eV": -0.38}}]}, "Al₂O₃": {"cell": "1.11 nm², 111 atoms before the gas, 1×1 k-points and 540 eV", "whole_molecule": {"held_by": "1 bond between its O and the face's Al", "shortest_distances_Å": {"its O to the face's Al": 1.98}, "bader_charge_of_the_bound_molecule_e": 0.0, "binding_energy_eV": {"r²SCAN+rVV10": -1.18, "rev-vdW-DF2": -1.04, "optB88-vdW": -1.17, "HSE06-D3(BJ)": -1.09, "ωB97M-V": -1.19, "spread": "0.15 eV (13%)"}, "vibrations": "calculated", "desorption": {"log10_rate_constant_per_second": {"r²SCAN+rVV10": [4.7, 7.1, 8.7], "rev-vdW-DF2": [6.4, 8.5, 9.9], "optB88-vdW": [4.7, 7.2, 8.8], "HSE06-D3(BJ)": [5.7, 7.9, 9.4], "ωB97M-V": [4.5, 6.9, 8.6], "spread": [1.9, 1.6, 1.3]}}}, "fastest_reaction_by_r²SCAN+rVV10_at_250_C": {"equation": "OH* + EtOH → OEt* + H₂O", "sort": "condensation of its O–H with the face's O–H group", "lengths_at_its_top_Å": {"O–H, parting": 1.15, "H–O, forming": 1.29, "Al–O, forming": 1.87}, "desorption_barrier_of_the_by_product_eV": {"r²SCAN+rVV10": 0.51, "rev-vdW-DF2": 0.41, "optB88-vdW": 0.46, "HSE06-D3(BJ)": 0.42, "ωB97M-V": 0.49, "spread": "0.10 eV (20%)"}, "vibrations": "calculated", "log10_prefactor_per_second_at_250_C": 12.7}, "other_reactions": [{"equation": "EtOH → OEt* + H*, by O–H scission", "doubts": ["Some of these results are doubtful; see the notes after them."], "r²SCAN+rVV10": {"reaction_energy_eV": -0.61}, "notes_on_the_results": {"doubts": ["At 250 °C its product mostly falls back.", "Its product is only a shoulder just past the saddle, and no settled form of it was found."]}}]}}, "inhibitor_layers": {"TiN(100)": {"form": "a layer of C₂H₅O from EtOH, held by O–Ti bonds (EtOH → C₂H₅O* + ½ H₂)", "molecules_in_the_cell": 12, "molecules_per_nm2": 6.7, "bonds_to_the_face": {"O–Ti": {"for_each_molecule": 1.0, "mean_Å": 1.82}}, "share_of_the_face_hidden_from_above": 0.98, "widest_opening_from_above_Å": 0.5, "energy_of_adding_the_first_eV": {"r²SCAN+rVV10": -1.43, "rev-vdW-DF2": -1.22, "optB88-vdW": -1.38, "spread": "0.21 eV (15%)"}, "loss_by_heat": {"equation": "C₂H₅O* → C₂H₅* + O*", "doubts": ["Some of these results are doubtful; see the notes after them."], "reaction_energy_eV": {"r²SCAN+rVV10": 0.72, "rev-vdW-DF2": 0.97, "optB88-vdW": 0.84, "spread": "0.25 eV (35%)"}, "vibrations": "calculated and estimated", "log10_rate_of_crossing_its_top_per_molecule_per_second": {"r²SCAN+rVV10": [-9.0, -4.7, -1.7], "rev-vdW-DF2": [-9.2, -4.8, -1.8], "optB88-vdW": [-8.1, -3.9, -1.1], "spread": [1.1, 0.9, 0.7]}, "notes_on_the_results": {"doubts": ["By r²SCAN+rVV10 at 250 °C its product mostly falls back, so its rate of crossing is an upper limit on its decomposing by this path.", "In C₂H₅O* → C₂H₅* + O* nothing was followed to the gas. Its products lie where the path ended, which may be far above their lowest places. So the molecule may decompose nearly as fast as it crosses that top."]}}, "loss_by_H₂": {"equation": "C₂H₅O* + H₂ → EtOH + H*", "note": "In r²SCAN+rVV10 its top is crossed far faster than this, and the rate is set by the escape of what leaves.", "reaction_energy_with_the_by_product_adsorbed_eV": {"r²SCAN+rVV10": 0.4, "rev-vdW-DF2": 0.48, "optB88-vdW": 0.53, "spread": "0.13 eV (32%)"}, "reaction_energy_with_the_by_product_in_the_gas_eV": {"r²SCAN+rVV10": 2.13, "rev-vdW-DF2": 2.01, "optB88-vdW": 2.23, "spread": "0.22 eV (10%)"}, "vibrations": "calculated", "log10_rate_per_molecule_per_second": {"rev-vdW-DF2": [-15.9, -11.3, -8.1], "optB88-vdW": [-18.5, -13.4, -9.9]}}}, "Al₂O₃": {"form": "a layer of C₂H₅O from EtOH, held by O–Al bonds, in place of some of the face's OH (EtOH + OH* → C₂H₅O* + H₂O)", "molecules_in_the_cell": 6, "bonds_to_the_face": {"O–Al": {"for_each_molecule": 1.5, "mean_Å": 1.82}}, "hydrogen_bonds": {"the face's O–H to its O": {"for_each_molecule": 0.3, "mean_Å": 2.09}}, "share_of_the_face_hidden_from_above": 0.85, "widest_opening_from_above_Å": 1.3, "widest_opening_with_one_missing_Å": 3.6, "face's_protons_left_in_the_cell": {"O–H": 2}, "energy_of_adding_the_first_eV": {"r²SCAN+rVV10": -0.21, "rev-vdW-DF2": -0.22, "optB88-vdW": -0.29, "HSE06-D3(BJ)": -0.25, "ωB97M-V": -0.25, "spread": "0.08 eV (38%)"}, "loss_by_heat": {"equation": "C₂H₅O* + H* → EtOH", "doubts": ["Some of these results are doubtful; see the notes after them."], "reaction_energy_with_the_by_product_in_the_gas_eV": {"r²SCAN+rVV10": 0.92, "rev-vdW-DF2": 0.75, "optB88-vdW": 0.88, "HSE06-D3(BJ)": 0.94, "ωB97M-V": 0.9, "spread": "0.19 eV (21%)"}, "vibrations": "calculated", "log10_rate_per_molecule_per_second": {"r²SCAN+rVV10": [7.3, 9.1, 10.3], "rev-vdW-DF2": [9.2, 10.6, 11.3], "optB88-vdW": [7.6, 9.3, 10.5], "HSE06-D3(BJ)": [7.1, 9.0, 10.2], "ωB97M-V": [7.3, 9.1, 10.1], "spread": [2.1, 1.6, 1.2]}, "notes_on_the_results": {"doubts": ["The step C₂H₅O* + H* → EtOH uses up a cell's 2 remaining acidic H, so by itself it can take at most 2 of its 6 molecules, and only thins the layer.", "The layer is crowded, in that its weakest molecule gains 0.3 eV less than a lone one in r²SCAN+rVV10. Any one molecule's loss can relieve that, so a fast loss may only thin the layer."]}}, "loss_by_H₂": {"equation": "C₂H₅O* + H₂ → EtOH + H*", "doubts": ["Some of these results are doubtful; see the notes after them."], "reaction_energy_with_the_by_product_in_the_gas_eV": {"r²SCAN+rVV10": 2.09, "rev-vdW-DF2": 1.94, "optB88-vdW": 2.14, "HSE06-D3(BJ)": 1.91, "ωB97M-V": 2.12, "spread": "0.23 eV (11%)"}, "vibrations": "calculated", "log10_rate_per_molecule_per_second": {"r²SCAN+rVV10": [-16.8, -12.0, -8.8], "rev-vdW-DF2": [-15.0, -10.7, -8.2], "optB88-vdW": [-17.3, -12.4, -9.2], "HSE06-D3(BJ)": [-14.8, -10.9, -8.5], "ωB97M-V": [-17.1, -12.5, -9.8], "spread": [1.8, 1.6]}, "notes_on_the_results": {"doubts": ["The layer is crowded, in that its weakest molecule gains 0.3 eV less than a lone one in r²SCAN+rVV10. Any one molecule's loss can relieve that, so a fast loss may only thin the layer."]}}}}, "precursor_on_a_full_layer": {"TiN(100)": {"not_searched": ["The clean face's reaction Mo(CO)₆ → MoC₆O₆*, with new covalent bonds wasn't searched here."], "whole_molecule": {"held_by": "no bond or hydrogen bond, going by distances", "shortest_distances_Å": {"its C to an inhibitor's H": 2.79}, "height_of_its_Mo_above_the_undisturbed_layer's_highest_heavy_atom_Å": 4.1, "bader_charge_of_the_bound_molecule_e": -0.01, "binding_energy_eV": {"r²SCAN+rVV10": -0.35, "rev-vdW-DF2": -0.27, "optB88-vdW": -0.44, "spread": "0.17 eV (49%)"}, "vibrations": "estimated", "desorption": {"log10_rate_constant_per_second": {"r²SCAN+rVV10": ["at once", "at once", "at once"], "rev-vdW-DF2": ["at once", "at once", "at once"], "optB88-vdW": [12.5, "at once", "at once"]}}}}, "Al₂O₃": {"note": "These take the layer as given, though r²SCAN+rVV10 doesn't show it to stay at 150 or 250 or 350 °C.", "cell": "1.11 nm², with 147 atoms in the slab and its layer, 1×1 k-points and a cutoff of 540 eV", "whole_molecule": {"held_by": "no bond or hydrogen bond, going by distances", "shortest_distances_Å": {"its O to an inhibitor's H": 2.53}, "height_of_its_Mo_above_the_undisturbed_layer's_highest_heavy_atom_Å": 1.5, "bader_charge_of_the_bound_molecule_e": -0.03, "binding_energy_eV": {"r²SCAN+rVV10": -0.59, "rev-vdW-DF2": -0.48, "optB88-vdW": -0.76, "HSE06-D3(BJ)": -0.6, "ωB97M-V": -0.66, "spread": "0.28 eV (47%)"}, "vibrations": "estimated", "desorption": {"log10_prefactor_per_second_at_250_C": 16.4, "log10_rate_constant_per_second": {"r²SCAN+rVV10": [10.8, 11.9, 12.6], "rev-vdW-DF2": [12.1, 12.9, "at once"], "optB88-vdW": [8.6, 10.1, 11.1], "HSE06-D3(BJ)": [10.6, 11.7, 12.5], "ωB97M-V": [9.9, 11.2, 12.0], "spread": [3.5, 2.8, null]}}}, "fastest_reaction_by_r²SCAN+rVV10_at_250_C": {"equation": "[C₂H₅O]* + Mo(CO)₆ → [C₂H₅O]Mo(CO)₅* + CO, where the inhibitor's group is in square brackets", "doubts": ["Its by-product was started where a simple model of dispersion holds it well, so it may bind more strongly elsewhere on the surface."], "sort": "an attack at a lone pair of the inhibitor's O", "lengths_at_its_top_Å": {"Mo–C, parting": 4.68, "Mo–O, forming": 2.84}, "reaction_energy_with_the_by_product_in_the_gas_eV": {"r²SCAN+rVV10": 1.08, "rev-vdW-DF2": 1.36, "optB88-vdW": 1.0, "HSE06-D3(BJ)": 1.19, "ωB97M-V": 0.89, "spread": "0.47 eV (44%)"}, "desorption_barrier_of_the_by_product_eV": {"r²SCAN+rVV10": 0.17, "rev-vdW-DF2": 0.15, "optB88-vdW": 0.22, "HSE06-D3(BJ)": 0.18, "ωB97M-V": 0.18, "spread": "0.07 eV (41%)"}, "vibrations": "estimated", "log10_prefactor_per_second_at_250_C": 12.2}, "other_reactions": [{"equation": "Mo(CO)₆ → Mo(CO)₅* + CO", "doubts": ["Its way in between the inhibitors wasn't followed all the way from the gas, and may have a higher point.", "Some of these results are doubtful; see the notes after them."], "r²SCAN+rVV10": {"reaction_energy_with_the_by_product_in_the_gas_eV": 1.95}, "notes_on_the_results": {"doubts": ["Its saddle wasn't followed down to the reactants and the products.", "The search drew one of the face's own O atoms 2.0 Å up, and the energies include that. No barrier to that was calculated.", "Other bonds changed too, or an inhibitor was pushed up, and the energies include that."]}}]}}, "precursor_on_a_layer_with_one_molecule_missing": {"TiN(100)": {"not_searched": ["The clean face's reaction Mo(CO)₆ → MoC₆O₆*, with new covalent bonds wasn't searched here.", "The products of an attack at a lone pair of the inhibitor's O didn't keep their bonds as DFT relaxed them."], "whole_molecule": {"held_by": "no bond or hydrogen bond, going by distances", "shortest_distances_Å": {"its C to an inhibitor's H": 2.63}, "bader_charge_of_the_bound_molecule_e": -0.02, "binding_energy_eV": {"r²SCAN+rVV10": -0.57, "rev-vdW-DF2": -0.45, "optB88-vdW": -0.71, "spread": "0.26 eV (46%)"}, "vibrations": "estimated", "desorption": {"log10_prefactor_per_second_at_250_C": 16.4, "log10_rate_constant_per_second": {"r²SCAN+rVV10": [11.0, 12.1, 12.7], "rev-vdW-DF2": [12.4, "at once", "at once"], "optB88-vdW": [9.3, 10.7, 11.6], "spread": [3.1, null, null]}}}, "fastest_reaction_by_r²SCAN+rVV10_at_250_C": {"equation": "Mo(CO)₆ → Mo(CO)₅* + CO*", "doubts": ["Some of these results are doubtful; see the notes after them."], "sort": "scission of its Mo–CO bond", "lengths_at_its_top_Å": {"Mo–C, parting": 2.49}, "reaction_energy_eV": {"r²SCAN+rVV10": 0.51, "rev-vdW-DF2": 0.69, "optB88-vdW": 0.33, "spread": "0.36 eV (71%)"}, "vibrations": "estimated", "log10_prefactor_per_second_at_250_C": 10.0, "notes_on_the_results": {"doubts": ["By r²SCAN+rVV10 at 250 °C its product mostly falls back, so its rate rests on the assumed further step, and would be higher if that is quicker, as when its parts move apart on the metal or one of them desorbs.", "Its product has a MoC₅O₅ with no bond to the face or the layer. Whether that would stay wasn't calculated."]}}}, "Al₂O₃": {"note": "These take the layer as given, though r²SCAN+rVV10 doesn't show it to stay at 150 or 250 or 350 °C.", "cell": "1.11 nm², with 141 atoms in the slab and its layer, 1×1 k-points and a cutoff of 540 eV", "whole_molecule": {"held_by": "bonding of its O to the face's Al", "shortest_distances_Å": {"its O to the face's Al": 2.33}, "height_of_its_Mo_above_the_undisturbed_layer's_highest_heavy_atom_Å": 1.4, "bader_charge_of_the_bound_molecule_e": -0.04, "binding_energy_eV": {"r²SCAN+rVV10": -0.76, "rev-vdW-DF2": -0.66, "optB88-vdW": -0.95, "HSE06-D3(BJ)": -0.81, "ωB97M-V": -0.81, "spread": "0.29 eV (38%)"}, "vibrations": "estimated", "desorption": {"log10_prefactor_per_second_at_250_C": 16.3, "log10_rate_constant_per_second": {"r²SCAN+rVV10": [8.6, 10.1, 11.0], "rev-vdW-DF2": [9.7, 11.0, 11.9], "optB88-vdW": [6.3, 8.2, 9.5], "HSE06-D3(BJ)": [7.9, 9.5, 10.6], "ωB97M-V": [7.9, 9.5, 10.6], "spread": [3.4, 2.8, 2.4]}}}, "fastest_reaction_by_r²SCAN+rVV10_at_250_C": {"equation": "[C₂H₅O]* + Mo(CO)₆ → [C₂H₅O]Mo(CO)₅* + CO, where the inhibitor's group is in square brackets", "doubts": ["Its by-product was started where a simple model of dispersion holds it well, so it may bind more strongly elsewhere on the surface."], "sort": "an attack at a lone pair of the inhibitor's O", "lengths_at_its_top_Å": {"Mo–C, parting": 3.05, "Mo–O, forming": 2.77}, "reaction_energy_with_the_by_product_in_the_gas_eV": {"r²SCAN+rVV10": 0.49, "rev-vdW-DF2": 0.63, "optB88-vdW": 0.31, "HSE06-D3(BJ)": 0.47, "ωB97M-V": 0.32, "spread": "0.32 eV (65%)"}, "desorption_barrier_of_the_by_product_eV": {"r²SCAN+rVV10": 0.16, "rev-vdW-DF2": 0.13, "optB88-vdW": 0.2, "HSE06-D3(BJ)": 0.15, "ωB97M-V": 0.17, "spread": "0.07 eV (44%)"}, "vibrations": "estimated", "log10_prefactor_per_second_at_250_C": 11.6}, "other_reactions": [{"equation": "Mo(CO)₆ → Mo(CO)₅* + CO", "doubts": ["Some of these results are doubtful; see the notes after them."], "r²SCAN+rVV10": {"reaction_energy_with_the_by_product_in_the_gas_eV": 2.11}, "notes_on_the_results": {"doubts": ["Its saddle wasn't followed down to the reactants and the products.", "Other bonds changed too, or an inhibitor was pushed up, and the energies include that."]}}]}}, "comparison": {"about": "These are calculated steps on ideal slabs, and no forecast of whether or where a film grows, even where the methods agree. A rule that we built on such steps called 22 of 50 published cases of selective deposition rightly (44%), where always saying “no selectivity” gets 25. What follows comes from the same states as the rates above. The precursor's uptake is how often an empty site gains it for at least a second. Where the bound molecule stays that long, every collision is assumed to count, less any that a calculated saddle before that state turns back. Otherwise it's the collisions times the chance of its likeliest reaction that leaves its central atom there. It has a range where a product can fall back or carry that atom off, or where the whole molecule, if it ignored its neighbours, would fill most sites but leaves within a second, as the further step that uses that state up takes a second or no time. Where r²SCAN+rVV10 has a by-product leave within that second, its calculated exit is the further step, and gives no range. By our own criterion the inhibitor stays where a lone molecule takes the layer's form within 100 s at 100 Pa, and then can't return to the gas within a second. A form that loses an H to a metal, or an acidic one to a bare metallic nitride's N or a metal's adsorbed O (whose hop to the metal is assumed), stays instead unless it's over 0.2 eV uphill in free energy, with that H adsorbed or gone as H₂ at 0.1 Pa, and always where we lack the H's energy. The layer is then taken to be complete, unless heat removes one of its molecules, or takes one over the top of a scission on a metal (other than a β hydrogen's), within a second, which may only thin it, and the precursor then has no rate. Nor has it where a form that wouldn't last crosses such a top, or loses one of two fragments other than H, sooner than it returns to the gas. Otherwise, where no form stays the surface is taken to be clean, though a few molecules may still break there, and where only another form does, whose layer wasn't calculated, the precursor has no rate. A layer is full by our own cut-off on what a further molecule gains, and a missing molecule's site is as it was before the inhibitor came. Further bonds, cross-links and reactions of a molecule's leftover ligands are left out, and only a few sorts of loss were searched. A form that has given off a by-product is assumed not to return, though on a hydroxylated oxide it might, by taking a neighbouring OH's proton.", "the_inhibitor's_fate": {"TiN(100)": {"r²SCAN+rVV10": ["stays", "stays", "stays"], "rev-vdW-DF2": ["stays", "stays", "stays"], "optB88-vdW": ["stays", "stays", "stays"]}, "Al₂O₃": {"r²SCAN+rVV10": ["is thinned by heat", "is thinned by heat", "is thinned by heat"], "rev-vdW-DF2": ["is thinned by heat", "is thinned by heat", "is thinned by heat"], "optB88-vdW": ["is thinned by heat", "is thinned by heat", "is thinned by heat"], "HSE06-D3(BJ)": ["is thinned by heat", "is thinned by heat", "is thinned by heat"], "ωB97M-V": ["is thinned by heat", "is thinned by heat", "is thinned by heat"]}}, "at_250_C": {"the inhibitor": "By r²SCAN+rVV10, on TiN(100) the inhibitor stays, and on Al₂O₃ it is thinned by heat. On TiN(100) the layer's form lasts only if the H that it loses is carried off. On Al₂O₃ heat removes a better-held molecule of the layer in about 10^-9 s (C₂H₅O* + H* → EtOH, +0.9 eV), but that uses up the acidic H, and so only thins it. What that leaves can differ from the calculated gap."}}}